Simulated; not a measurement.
{"formula": "SrC2", "space_group": "I4/mmm", "property": "phonon spectrum", "method": {"name": "harmonic phonons by finite displacements in r²SCAN", "program": "Our DFT code for the forces and phonopy 4.13 for the interpolation, with our own scripts for the force constants and sums", "known_error": "In our tests of r²SCAN, 11 of 136 crystals with a measured structure had an imaginary mode, and in 7 crystals whose lowest mode was at 20i to 73i cm⁻¹, VASP's lay within 9 cm⁻¹ of it."}, "notes": ["The force constants are from frozen waves at 21 distinct wavevectors, on a superlattice that is at least 21 Å across.", "The LO–TO splitting is from Born charges and ε∞ found by perturbation theory in our DFT code with r²SCAN.", "The zone's boundary is listed only where a wave doubles the cell.", "The dispersion's lines are in the reciprocal axes of the conventional cell, and run from Γ up to the wave that doubles the primitive cell. A point with * is interpolated, which is least sure for the lowest branches, and can make a real mode imaginary. At ζ = 0 the longitudinal modes have their shift for that direction.", "A negative frequency is an imaginary one.", "Wavevectors q are in the reciprocal axes of the conventional cell.", "The remaining notes are on the crystal's structure and ground state.", "The gap in r²SCAN is typically 20 to 30% too narrow, by our tests."], "caution": "Some of these results are doubtful; see the notes after them.", "values": {"has_imaginary_modes": true, "most_imaginary_frequency_cm-1": -58, "most_imaginary_at": "q = (1/2, 1/2, 0)", "highest_frequency_cm-1": 1909, "optical_frequencies_at_gamma_cm-1": [196, 196, 240, 254, 254, 1905], "frequencies_at_zone_boundary_cm-1": {"q = (1/2, 1/2, 0)": [-58, 68, 103, 133, 209, 245, 282, 295, 1907], "q = (0, 0, 1)": [79, 79, 91, 91, 126, 242, 242, 251, 1909], "q = (1/2, 0, 1/2)": [91, 110, 133, 185, 224, 230, 252, 308, 1906]}, "dispersion_cm-1": {"(ζ, 0, 0)": {"ζ = 0": [0, 0, 0, 196, 240, 254, 254, 346, 1905], "ζ = 1/4": [-9, 64, 99, 203, 232, 238, 256, 332, 1905], "ζ = 1/2": [21, 93, 154, 194, 213, 221, 256, 299, 1907], "ζ = 3/4": [55, 89, 126, 131, 171, 237, 252, 266, 1908], "ζ = 1": [79, 79, 91, 91, 126, 242, 242, 251, 1909]}, "(ζ, ζ, 0)": {"ζ = 0": [0, 0, 0, 196, 240, 254, 254, 346, 1905], "ζ = 1/8*": [8, 37, 77, 197, 235, 243, 261, 339, 1905], "ζ = 1/4": [-18, 75, 127, 183, 204, 245, 275, 310, 1906], "ζ = 3/8*": [-35, 97, 111, 139, 208, 245, 287, 289, 1906], "ζ = 1/2": [-58, 68, 103, 133, 209, 245, 282, 295, 1907]}, "(0, 0, ζ)": {"ζ = 0": [0, 0, 0, 196, 196, 254, 254, 337, 1905], "ζ = 1/4*": [4, 4, 86, 190, 190, 247, 247, 326, 1905], "ζ = 1/2": [16, 16, 143, 155, 155, 245, 245, 291, 1906], "ζ = 3/4*": [47, 47, 117, 117, 146, 243, 243, 259, 1908], "ζ = 1": [79, 79, 91, 91, 126, 242, 242, 251, 1909]}}, "density_of_states": {"bin_width_cm-1": 100, "percent_of_modes": [19, 27, 37, 5, 0, 0, 0, 0, 0, 0, 0, 0, 0, 0, 0, 0, 0, 0, 0, 11], "percent_imaginary": 0.8}, "mean_frequency_cm-1": null, "zero_point_energy_meV_per_atom": null, "vibrational_entropy_J_per_K_mol_atoms": null, "isochoric_heat_capacity_J_per_K_mol_atoms": null}, "measured": ["The measured highest zone-centre phonon that isn't an LO mode is 1850 cm⁻¹ (quoted by Zaleski-Ejgierd et al., arXiv:cond-mat/0701633, 2007).", "A measured frequency includes anharmonicity, which a harmonic one leaves out, and a mode that the measurement doesn't see can lie higher.", "Measured: highest zone-centre phonon 1850 cm⁻¹ (powder).", "Measured: highest zone-centre phonon 1852 cm⁻¹ (Raman).", "Measured: highest zone-centre phonon 1847 cm⁻¹ (powder, Raman)."], "structure": {"cell": {"a": 4.101, "c": 6.806}, "sites": [["Sr", "2a", 0, 0, 0], ["C", "4e", 0, 0, 0.408]], "relaxed_in": "r²SCAN", "starting_structure": "a calculated one from the Materials Project"}, "ground_state": {"method": "r²SCAN", "program": "our DFT code", "energy_above_hull_meV_per_atom": 11, "magnetic_order": "none"}, "notes_on_the_results": {"notes": ["There are imaginary modes at 4 of the 21 wavevectors that were calculated. The lowest calculated mode is 58i cm⁻¹ at q = (1/2, 1/2, 0). It has 100% of its kinetic energy on C, and moves the atoms mostly perpendicular to c. C moves furthest. So the crystal would distort at 0 K, unless zero-point motion prevents it. Heat can make such a structure stable, which harmonic phonons can't show.", "The optical frequencies at Γ are without the shift of the longitudinal modes, which takes none above the highest.", "The sums over the modes don't count as values, since they need every mode to be real. With every imaginary mode, which is 0.8% of all, taken as a real one of the same size, the sums over the zone give a mean frequency of 371 cm⁻¹, a zero-point energy of 69.0 meV per atom, and at 298 K an entropy of 29.5 and a heat capacity of 20.6 J/(K·mol of atoms). The lowest gap in the spectrum runs from 346 to 1905 cm⁻¹."]}, "run_times": {"this_property": ["Our DFT code, r²SCAN single point, 13 runs: from 6 s (3 atoms, 8×8×8 k-mesh) to 16 s (6 atoms, 256 k-points) on 4 vCPUs (AMD EPYC), summing to 2.8 min.", "Our DFT code, r²SCAN single point, 47 runs: from 6 s (12 atoms, 128 k-points) to 20 s (24 atoms, 64 k-points) on 16 vCPUs (AMD EPYC), summing to 11 min.", "Our DFT code, r²SCAN DFPT permittivity and Born charges with their ground state (3 atoms, 245 k-points, further k-points of its own for the field's response): 8 s on 4 vCPUs (AMD EPYC).", "phonopy, phonon spectrum and thermal properties from given force constants (3 atoms): 3 s on 4 vCPUs (AMD EPYC).", "phonopy, phonon density of states from given force constants (3 atoms): 4 s on 4 vCPUs (AMD EPYC).", "phonopy, phonon dispersion from given force constants (3 atoms): 3 s on 4 vCPUs (AMD EPYC).", "Together these used 3.2 vCPU-hours."]}}